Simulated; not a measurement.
{"formula": "Ni5SiP", "space_group": "P4/mmm", "property": "electric field gradients and quadrupole couplings", "method": {"name": "r²SCAN", "program": "our DFT code", "known_error": "In our tests on 74 crystals, 83 quadrupole couplings of various elements lay typically 10% from the measured ones, and within 25% four times in five, though small ones can be far off."}, "notes": ["The gradients are for atoms at rest. Vzz is the tensor's principal value of largest size. A coupling is the size of eQVzz/h, for the isotope's tabulated quadrupole moment Q (Stone, IAEA, INDC(NDS)-0833, 2021). A site's number counts its element's sites in the structure's order."], "caution": "Some of these results are doubtful; see the notes after them.", "values": {"sites": {"Ni1": {"Vzz_1e21_V_per_m2": -1.5, "asymmetry": 0.0, "Vzz_axis": "along c", "isotope": "61Ni", "quadrupole_coupling_size_MHz": 5.88, "highest_NQR_line_MHz": 2.94}, "Ni2": {"Vzz_1e21_V_per_m2": -0.84, "asymmetry": 0.54, "Vzz_axis": "at right angles to c", "isotope": "61Ni", "quadrupole_coupling_size_MHz": 3.31, "highest_NQR_line_MHz": 1.73}, "Si": {"Vzz_1e21_V_per_m2": -0.58, "asymmetry": 0.0}, "P": {"Vzz_1e21_V_per_m2": 1.99, "asymmetry": 0.0}}}, "structure": {"cell": {"a": 3.562, "c": 6.021}, "sites": [["Ni", "1a", 0, 0, 0], ["Ni", "4i", 0, 0.5, 0.2799], ["Si", "1c", 0.5, 0.5, 0], ["P", "1b", 0, 0, 0.5]], "relaxed_in": "r²SCAN", "starting_structure": "a calculated one from the Alexandria database"}, "ground_state": {"method": "r²SCAN", "program": "our DFT code", "energy_above_hull_meV_per_atom": 0, "magnetic_order": "none"}, "notes_on_the_results": {"notes": ["By Löwdin's projections, Ni1's d orbitals hold 8.91 electrons, and dxy + dx²−y² − (dxz + dyz)/2 − dz² is −0.03, with z along the axis of Vzz; Ni2's d orbitals hold 8.90 electrons, and dxy + dx²−y² − (dxz + dyz)/2 − dz² is +0.08, with z along the axis of Vzz. These counts move charge from anions to cations, so they compare only between sites with like neighbours, and to about 0.03 electron. A positive imbalance makes Vzz more positive, but uneven p orbitals, which aren't counted, often outweigh it.", "The gradient at Ni1 and Ni2 is less sure than the known error says. In our repeats of gradients over 0.3 × 10²¹ V/m² that passed our other checks, our DFT code's and VASP's sizes differed by over a quarter at 17 of 48 sites of Ni and 12 of 44 of Ir, against 4% of all others.", "At Si and P, a coarser mesh of k-points may change the gradient by up to a quarter, or by 0.04 × 10²¹ V/m² where it is small."]}, "run_times": {"this_property": ["Our DFT code, r²SCAN single point with electric field gradients (7 atoms, 5,120 k-points): 11 s on 16 vCPUs (AMD EPYC).", "Our DFT code, r²SCAN single point with electric field gradients (7 atoms, 2,366 k-points): 21 s on 4 vCPUs (AMD EPYC).", "Our DFT code, r²SCAN single point (7 atoms, 1,152 k-points): 25 s on 4 vCPUs (AMD EPYC).", "Together these used 6.0 vCPU-minutes."]}}